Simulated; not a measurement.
{"formula": "YRhPt2", "space_group": "P4/mmm", "property": "orbital make-up of the electronic states", "method": {"name": "r²SCAN, with Löwdin's projections of the states", "program": "our DFT code", "known_error": "In our tests on 61 crystals, our DFT code and VASP agreed within 0.05 eV on a centre and 1 point on a share nine times in ten, but another choice of orbitals often changes a share by 10 to 60% of itself, and typically moves a centre by 0.1 eV, or by 0.3 for an early metal's d and 0.7 for a metal's p."}, "notes": ["Our DFT code projects the states on free atoms' orbitals, made orthogonal by Löwdin's method, and our own script averages over energy, so counts and shares are approximate.", "A shell's centre is the mean energy of the middle 80% of its filled states, over all its element's atoms, and its marks are the means around their 10% and 90% points. Its count includes its share of the bonds, so a formally empty shell has one too.", "Energies are from the Fermi level, and states are counted down to −12 eV, or −17 for Y 4d. A shell may have gaps between its marks, so its centre is a mean and needn't be a level. Weight in a distant band can pull a mark far out, and the centre too.", "Densities of states are of both spins, and are converged to about 5%, except beside narrow peaks and in dips. Those at the Fermi level are averaged over about 0.1 eV, so beside a steep edge they take in its tail.", "The rest of the states lies in shells that aren't named, such as most elements' outer s, or in no orbital, as between the atoms. Most metals' empty p shells aren't projected on, so their neighbours' counts and shares take in part of that weight.", "The d shell of Y is wide enough to take in part of the neighbours' states, so its weight in the filled states and at the Fermi level can be too high.", "These states are calculated without spin–orbit coupling, which would split Pt 5d."], "values": {"filled_shells": {"Y 4d": {"electrons_per_atom": 2.2, "centre_eV": -3.14, "lower_mark_eV": -5.3, "upper_mark_eV": -0.6}, "Rh 4d": {"electrons_per_atom": 8.3, "centre_eV": -2.04, "lower_mark_eV": -4.4, "upper_mark_eV": -0.6}, "Pt 5d": {"electrons_per_atom": 8.9, "centre_eV": -3.24, "lower_mark_eV": -4.9, "upper_mark_eV": -1.2}}, "states_at_the_fermi_level_per_eV_per_atom": 0.94, "mean_states_per_eV_per_atom_in_ranges_from_the_fermi_level": {"−1.5 to 0 eV": 1.08, "−0.3 to 0 eV": 0.85, "0 to 0.3 eV": 0.92, "0 to 1.5 eV": 0.32}, "shares_at_the_fermi_level_percent": {"Pt 5d": 42, "Rh 4d": 36, "Y 4d": 9, "the rest": 13}, "states_at_the_fermi_level_per_eV_per_atom_of_its_element": {"Y 4d": 0.35, "Rh 4d": 1.36, "Pt 5d": 0.78}}, "structure": {"cell": {"a": 4.037, "c": 4.129}, "sites": [["Y", "1a", 0, 0, 0], ["Rh", "1c", 0.5, 0.5, 0], ["Pt", "2e", 0, 0.5, 0.5]], "relaxed_in": "r²SCAN", "starting_structure": "a calculated one from the Alexandria database"}, "ground_state": {"method": "r²SCAN", "program": "our DFT code", "energy_above_hull_meV_per_atom": 29, "magnetic_order": "none"}, "notes_on_the_results": {"notes": ["Within 1.5 eV of the Fermi level the density of states, per eV and atom and averaged over about 0.1 eV, is highest (1.74) at the lower end of that range. Within 1.5 eV of the Fermi level it is lowest (0.030) at the upper end of that range."]}, "run_times": {"this_property": ["Our DFT code, r²SCAN single point with density of states (4 atoms, 9×9×9 k-mesh, 16×16×16 k-mesh for the density of states): 21 s on 4 vCPUs (AMD EPYC)."]}}